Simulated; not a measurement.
{"series": "cyclo[CH(SiI3)CHCHCHCH]*, on the clean faces of conductors", "what_changes": "the face", "about": "These values are gathered from the members' own records, and the series may have further members that aren't given here. A pair of members is compared in the methods that have both. The methods disagree on it if two put it in opposite orders, each by more than any stated margin, and it's otherwise too close to tell if one is within that margin. Signs are counted likewise. A percentage is null where the mean size is within the margin. Agreement between methods doesn't show that they're right.", "quantities": [{"quantity": "the energy of cyclo[CH(SiI3)CHCHCHCH](g) → cyclo[CH(SiI3)CHCHCHCH]*, in eV", "methods_and_checks": ["Plane-wave PAW DFT. rev-vdW-DF2 made the structures and vibrations, from starts that learned potentials proposed, and r²SCAN+rVV10, optB88-vdW and RPBE are single points on those structures. optB88-vdW is close kin to rev-vdW-DF2, so their agreement shows little, and RPBE has no dispersion, so it binds large fragments too weakly. A star marks what is adsorbed. Each fragment is alone in its cell on a clean face, where a film that grows is crowded and rough. Energies are electronic, with no zero-point energy unless they say so. Against 9 binding energies of H, O and small molecules on Ru, Rh and Ir, derived from measurements, the mean absolute error was 0.33 eV (29% of the mean size) in rev-vdW-DF2, 0.49 (43%) in r²SCAN+rVV10, 0.33 (29%) in optB88-vdW and 0.29 (25%) in RPBE. In rev-vdW-DF2, all of them were too strong. RPBE's error is mostly that of NH₃ and two alkanes, which it binds too weakly or not at all. In rev-vdW-DF2, 7 differences between them of over 0.2 eV (0.61 on average) were 25% off, and 100% had the right sign. So rev-vdW-DF2 missed our pass mark (0.2 eV and 25%, with differences under 50% off and 85% right in sign). Trends between faces are barely tested. No measured case had a halogen, a precursor or a large ligand, or was on Mo or a compound."], "members": [{"member": "C49-TiSi₂(021)", "rev-vdW-DF2": -1.37, "r²SCAN+rVV10": -1.53, "optB88-vdW": -1.42, "RPBE": 0.29}, {"member": "C54-TiSi₂(111)", "rev-vdW-DF2": -0.98, "r²SCAN+rVV10": -0.98, "optB88-vdW": -1.13, "RPBE": 0.48}, {"member": "C54-TiSi₂(131)", "note": "In DFT 2 of its 5 starts didn't stay whole, and the lowest of those became cyclo[CH(Si)CHCHCHCH]* + 3 I*, so this minimum may be a high and short-lived one, whose energy is no guide to how strongly the face binds it.", "rev-vdW-DF2": -2.39, "r²SCAN+rVV10": -2.29, "optB88-vdW": -2.41, "RPBE": -0.49}, {"member": "CoSi(100)", "rev-vdW-DF2": -2.32, "r²SCAN+rVV10": -2.54, "optB88-vdW": -2.29, "RPBE": -0.28}, {"member": "CoSi₂(110)", "rev-vdW-DF2": -1.76, "r²SCAN+rVV10": -2.03, "optB88-vdW": -1.72, "RPBE": 0.07}, {"member": "CoSi₂(111)", "rev-vdW-DF2": -1.14, "r²SCAN+rVV10": -1.31, "optB88-vdW": -1.22, "RPBE": 0.54}, {"member": "CsCl-type RuSi(110)", "rev-vdW-DF2": -1.6, "r²SCAN+rVV10": -1.71, "optB88-vdW": -1.55, "RPBE": 0.04}, {"member": "HfSi(210)", "rev-vdW-DF2": -2.63, "r²SCAN+rVV10": -2.63, "optB88-vdW": -2.69, "RPBE": -0.62}, {"member": "IrSi(011)", "rev-vdW-DF2": -1.96, "r²SCAN+rVV10": -2.35, "optB88-vdW": -1.89, "RPBE": -0.49}, {"member": "MnP-type RhSi(011)", "rev-vdW-DF2": -1.91, "r²SCAN+rVV10": -2.14, "optB88-vdW": -1.96, "RPBE": -0.06}, {"member": "Mo₃Si(110)", "rev-vdW-DF2": -2.36, "r²SCAN+rVV10": -2.31, "optB88-vdW": -2.37, "RPBE": -0.58}, {"member": "Mo₅Si₃(110)", "note": "In DFT 1 of its 6 starts didn't stay whole, and the lowest of those became cyclo[CH(SiI2)CHCHCHCH]* + I*, so this minimum may be a high and short-lived one, whose energy is no guide to how strongly the face binds it.", "rev-vdW-DF2": -2.31, "r²SCAN+rVV10": -2.23, "optB88-vdW": -2.3, "RPBE": -0.19}, {"member": "NbSi₂(10-12)", "rev-vdW-DF2": -1.59, "r²SCAN+rVV10": -1.73, "optB88-vdW": -1.52, "RPBE": 0.32}, {"member": "NiSi(010)", "rev-vdW-DF2": -2.55, "r²SCAN+rVV10": -2.98, "optB88-vdW": -2.51, "RPBE": -0.66}, {"member": "NiSi(111)", "rev-vdW-DF2": -2.12, "r²SCAN+rVV10": -2.41, "optB88-vdW": -2.13, "RPBE": -0.52}, {"member": "NiSi₂(111)", "rev-vdW-DF2": -1.69, "r²SCAN+rVV10": -1.84, "optB88-vdW": -1.8, "RPBE": -0.12}, {"member": "PtSi(011)", "rev-vdW-DF2": -2.34, "r²SCAN+rVV10": -2.73, "optB88-vdW": -2.42, "RPBE": -0.82}, {"member": "TaSi₂(10-12)", "rev-vdW-DF2": -1.48, "r²SCAN+rVV10": -1.66, "optB88-vdW": -1.48, "RPBE": 0.14}, {"member": "TiSi(210)", "rev-vdW-DF2": -2.19, "r²SCAN+rVV10": -2.06, "optB88-vdW": -2.25, "RPBE": -0.33}, {"member": "Ti₅Si₃(0001)", "note": "It has no spin in r²SCAN+rVV10, which would make the slab a stronger magnet. Its energy includes rev-vdW-DF2's change with spin less the clean slab's, of -0.01 eV. It had the program's warning on its electronic state: unconfirmed state. In DFT 2 of its 5 starts didn't stay whole, and the lowest of those became cyclo[C(SiI)CHCHCHCH]* + H* + 2 I*, so this minimum may be a high and short-lived one, whose energy is no guide to how strongly the face binds it.", "rev-vdW-DF2": -2.5, "r²SCAN+rVV10": -2.58, "optB88-vdW": -2.42, "RPBE": -0.52}, {"member": "ZrSi₂(021)", "rev-vdW-DF2": -1.7, "r²SCAN+rVV10": -1.87, "optB88-vdW": -1.75, "RPBE": 0.05}, {"member": "hexagonal MoSi₂(10-11)", "rev-vdW-DF2": -1.63, "r²SCAN+rVV10": -1.78, "optB88-vdW": -1.7, "RPBE": -0.1}, {"member": "tetragonal MoSi₂(110)", "note": "In DFT 1 of its 3 starts didn't stay whole, and the lowest of those became cyclo[CH(SiI2)CHCHCHCH]* + I*, so this minimum may be a high and short-lived one, whose energy is no guide to how strongly the face binds it.", "rev-vdW-DF2": -3.01, "r²SCAN+rVV10": -2.89, "optB88-vdW": -3.03, "RPBE": -1.17}, {"member": "tetragonal MoSi₂(112)", "rev-vdW-DF2": -2.15, "r²SCAN+rVV10": -2.24, "optB88-vdW": -2.23, "RPBE": -0.56}, {"member": "δ-Ni₂Si(100)", "rev-vdW-DF2": -2.73, "r²SCAN+rVV10": -2.97, "optB88-vdW": -2.63, "RPBE": -0.63}], "agreement": {"margin": 0.05, "all methods but RPBE": {"on_each_member's_sign": {"agree": 25, "disagree": 0}, "on_each_pair's_order": {"agree": 251, "disagree": 20, "too_close_to_tell": 29}}, "all methods": {"on_each_member's_sign": {"agree": 17, "disagree": 6, "too_close_to_tell": 2}, "on_each_pair's_order": {"agree": 232, "disagree": 34, "too_close_to_tell": 34}}, "r²SCAN+rVV10 against rev-vdW-DF2": {"on_each_member's_sign": {"agree": 25, "disagree": 0}, "on_each_pair's_order": {"agree": 261, "disagree": 15, "too_close_to_tell": 24}, "mean_difference": -0.135, "mean_absolute_difference_as_percent_of_the_mean_size": 8.6, "mean_absolute_difference_in_changes_between_members_as_percent_of_their_mean_size": 30.7}, "optB88-vdW against rev-vdW-DF2": {"on_each_member's_sign": {"agree": 25, "disagree": 0}, "on_each_pair's_order": {"agree": 273, "disagree": 2, "too_close_to_tell": 25}, "mean_difference": -0.0164, "mean_absolute_difference_as_percent_of_the_mean_size": 2.8, "mean_absolute_difference_in_changes_between_members_as_percent_of_their_mean_size": 12.6}, "RPBE against rev-vdW-DF2": {"on_each_member's_sign": {"agree": 17, "disagree": 6, "too_close_to_tell": 2}, "on_each_pair's_order": {"agree": 243, "disagree": 21, "too_close_to_tell": 36}, "mean_difference": 1.77, "mean_absolute_difference_as_percent_of_the_mean_size": 87.7, "mean_absolute_difference_in_changes_between_members_as_percent_of_their_mean_size": 39.0}}}]}